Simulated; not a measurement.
{"molecule": "In(OMe)", "what": "The cross section and rate for the ionisation of methoxoindium by electrons, with its polarisability, in the gas", "formula": "CH3InO", "ligands": {"OMe": "methoxo"}, "about": "Each species is calculated as one molecule in vacuum, in its lowest form found. Molecules are chosen to fill series, and some have never been made.", "series": ["The ions of M(OMe), in the gas", "The ions of InX, in the gas", "The ions of InHₙ(OMe), in the gas", "The ions of InMeₙ(OMe), in the gas", "The ions of InClₙ(OMe), in the gas", "The ions of In(OMe)ₙ, in the gas"], "method": {"structure": "The lowest form found of the neutral, a singlet, from starts that the learned potential OrbMol-v2 proposed. It was relaxed in ωB97X-D3(BJ), in PySCF.", "cross_section": "The binary-encounter-Bethe (BEB) model of Kim and Rudd (Phys. Rev. A 50, 3954), a formula with no fitted constant, on the binding and kinetic energies of Hartree–Fock orbitals from PySCF 2.15.1. Those are in def2-TZVP. The level with the largest share (69%) of the orbital that ωB97X-D3(BJ)'s ion lacks is moved to ωB97M-V's vertical ionisation energy, as is any that lies above that, and the others keep Hartree–Fock's energies, which are often too deep. The rates depend strongly on those levels, so they're rougher than the peak. It's the total over all the ions that a collision gives, but leaves out excitation followed by autoionisation. Orbitals of like energies are listed together. Atoms beyond Ne have that basis uncontracted, and SBKJC core potentials, after Huo and Kim (Chem. Phys. Lett. 319, 576). Ionisation from those cores is left out.", "on_G₀W₀'s_levels": "The same sum, on ωB97X-D3(BJ)'s orbitals in that basis, with their binding energies from PySCF's G₀W₀ (density-fitted, by analytic continuation), and with no level moved. Each estimates a band of the photoelectron spectrum, without spin–orbit coupling, though beyond about 20 eV a real band often breaks up into satellites. Levels that DFT puts deeper than 40 eV only keep DFT's energies, and are marked so. A level's make-up is Löwdin's, in the free atoms' orbitals.", "dipole_and_polarisability": "ωB97M-V without its VV10 term, in PySCF, with all electrons in x2c-TZVPPall and diffuse functions. The polarisability is the electronic part alone, from the dipole in small static fields."}, "checks_against_measurements": ["On 13 measured peak cross sections of main-group molecules (etchants, CO2 and halides of Si, Ga, Ge and Sn), BEB on Hartree–Fock's levels is off by a mean of 1.54 Å² (20.6%), and it misses the limits that were set beforehand (20% in values, 50% in their differences, and 85% of those with the right sign). Its mean signed error is -9.8%, and its largest is 3.71 Å². Its differences between related molecules are 38% off, and 10 of the 11 that are clearly not zero have the right sign. On those 13, BEB on G₀W₀'s levels is off by 22.7%, and misses the limits too. On 7 more (alcohols, oxides of nitrogen and C2H2), which are too few to judge, the two are off by 12.5% and 20.6%, or 16.1% and 19.5% with a rough value for SiMe4.", "The rates, and the cross sections away from the peak, aren't checked.", "On 240 measured photoelectron bands up to 20 eV, of 50 small closed-shell molecules with no metal (matched in order), G₀W₀ is off by a mean of 0.24 eV (1.6%) and at most 1.0 eV, which passes the limit of 3% that was set beforehand. On 58 measured first bands of closed shells, many with heavy atoms, G₀W₀ is off by a mean of 0.15 eV (1.3%) and at most 0.5 eV, which passes the limit of 3% that was set beforehand. Radicals' aren't checked.", "On 16 measured polarisabilities (of hydrides, halides, three metallocenes and OsO4), ωB97M-V is off by a mean of 0.31 Å³ (3.6%), which passes the limit of 6% that was set beforehand, as do its trends. It had no case like this one, so this counts as unchecked."], "vertical_ionisation_energy_eV": {"ωB97M-V": 8.78, "PBE0-D3(BJ)": 8.58, "r²SCAN-D4": 8.54, "B2GP-PLYP-D3(BJ)": 8.86, "CCSD(T)": 8.9}, "Hartree–Fock_orbitals_[binding_eV,kinetic_eV,electrons]": [[8.8, 25.2, 2, "moved to the ionisation energy"], [10.7, 52.1, 2], [11.2, 47.7, 2], [15.4, 43.1, 2], [15.8, 32.5, 2], [16.2, 39.1, 2], [23.6, 47.3, 2], [27.5, 121.3, 10], [34.6, 69.9, 2], [97.0, 89.5, 6], [144.3, 59.7, 2], [306.0, 436.0, 2], [557.5, 794.4, 2]], "BEB_cross_section_Å²": {"10 eV": 0.256, "12 eV": 0.836, "15 eV": 1.84, "20 eV": 3.59, "30 eV": 5.97, "50 eV": 8.18, "70 eV": 8.76, "100 eV": 8.66, "200 eV": 7.17, "500 eV": 4.43, "1000 eV": 2.75}, "its_peak": {"eV": 79, "Å²": 8.8}, "BEB_rate_coefficient_for_Maxwellian_electrons_m³_per_s": {"kT = 2 eV": {"value": 4e-16, "with_the_methods'_highest_and_lowest_ionisation_energies": [3.7e-16, 4.5e-16]}, "kT = 3 eV": {"value": 2.6e-15, "with_the_methods'_highest_and_lowest_ionisation_energies": [2.5e-15, 2.8e-15]}, "kT = 5 eV": {"value": 1.4e-14, "with_the_methods'_highest_and_lowest_ionisation_energies": [1.4e-14, 1.5e-14]}, "kT = 10 eV": {"value": 6.4e-14, "with_the_methods'_highest_and_lowest_ionisation_energies": [6.3e-14, 6.6e-14]}}, "on_G₀W₀'s_levels": {"G₀W₀_levels_[binding_eV,kinetic_eV,electrons,make-up]": [[8.9, 40.4, 2, "41% O 2p, 37% In 5s"], [9.4, 54.2, 2, "73% O 2p"], [10.4, 40.4, 2, "38% O 2p, 36% In 5s"], [14.3, 38.8, 2, "40% C 2p, 31% O 2p"], [14.6, 31.4, 2, "52% C 2p, 26% H 1s"], [14.9, 41.6, 2, "39% O 2p, 29% C 2p"], [21.1, 51.4, 2, "32% C 2s, 31% H 1s"], [24.3, 119.3, 10, "97% In 4d"], [29.2, 70.0, 2, "64% O 2s"], [84.6, 89.8, 6, "100% In 4p", "DFT's"], [127.8, 60.5, 2, "100% In 4s", "DFT's"], [280.0, 435.6, 2, "99% C 1s", "DFT's"], [521.3, 793.9, 2, "100% O 1s", "DFT's"]], "BEB_cross_section_Å²": {"10 eV": 0.221, "12 eV": 0.915, "15 eV": 1.98, "20 eV": 3.94, "30 eV": 6.64, "50 eV": 9.11, "70 eV": 9.73, "100 eV": 9.63, "200 eV": 7.98, "500 eV": 4.91, "1000 eV": 3.05}, "its_peak": {"eV": 78, "Å²": 9.77}, "BEB_rate_coefficient_for_Maxwellian_electrons_m³_per_s": {"kT = 2 eV": 4.2e-16, "kT = 3 eV": 2.8e-15, "kT = 5 eV": 1.5e-14, "kT = 10 eV": 7.1e-14}, "agreement": "Its first level, at 8.93 eV, is 2% above ωB97M-V's vertical ionisation energy without its spin–orbit shift. Its peak is 11% above that on Hartree–Fock's levels, and its rate at kT = 3 eV is 7% above theirs."}, "in_ωB97M-V": {"dipole_moment_D": 1.68, "mean_polarisability_Å³": 9.33}, "atoms_in_ωB97X-D3(BJ)_Å": "In 0.000 0.000 0.000; C -3.023 -0.967 0.637; O -1.898 -0.638 -0.123; H -3.886 -0.354 0.343; H -2.867 -0.817 1.716; H -3.301 -2.020 0.489", "run_times": ["ωB97X-D3(BJ) relaxations of a neutral species, with its vibrations, and its single points in four functionals and with spin–orbit coupling, and its ions at that structure, its Hartree–Fock orbitals and its dipole in small fields, in PySCF (6 atoms): 171 s on 4 vCPUs (Intel Xeon).", "ωB97X-D3(BJ) single points of a neutral and its cation, with the neutral's Hartree–Fock orbitals and G0W0 levels, in PySCF (6 atoms): 16 s on 4 vCPUs (AMD EPYC)."]}